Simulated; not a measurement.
{"formula": "CaHfO3", "space_group": "Pnma", "property": "Seebeck coefficient against doping and temperature", "of": {"carriers": "holes"}, "method": {"name": "Boltzmann equation at a constant relaxation time, on r²SCAN's bands with spin–orbit coupling", "program": "The DFT code and BoltzTraP2 26.3.1"}, "notes": ["BoltzTraP2 interpolated the bands from 106 k-points that symmetry leaves distinct, and misses further points near the edges by about 2 meV.", "Each mass is that of one parabolic band with as many holes and the same conductivity or Seebeck coefficient.", "The values without an axis are for grains of all orientations side by side.", "While one sign of carrier conducts, the coefficient depends on how the relaxation time changes with energy, and not on its length. The second set of values has scattering in proportion to the density of states, which in doped crystals missed measurements by more, nearly always falling short, and sometimes had the wrong sign.", "Doping only moves the Fermi level in the static crystal's bands, which is crude at 10²¹ per cm³. Phonon drag and polarons are left out, and whether the crystal can be so doped or so heated isn't calculated.", "The remaining notes are on the crystal's structure and ground state.", "The gap in r²SCAN is typically 20 to 30% too narrow, by our tests."], "caution": "Some of these results are doubtful; see the notes after them.", "values": {"net_doping_per_cm3": [1e+18, 1e+19, 1e+20, 1e+21], "seebeck_coefficient_microvolt_per_K": {"300 K": [605, 409, 229, 100], "600 K": [752, 554, 359, 184], "900 K": [833, 634, 437, 248]}, "seebeck_coefficient_with_scattering_by_density_of_states_microvolt_per_K": {"300 K": [486, 291, 118, 3], "600 K": [634, 436, 242, 71], "900 K": [720, 522, 325, 137]}, "seebeck_coefficient_by_axis_microvolt_per_K": {"a": {"300 K": [662, 466, 286, 132], "600 K": [796, 598, 401, 216], "900 K": [864, 666, 469, 276]}, "b": {"300 K": [586, 390, 208, 74], "600 K": [721, 523, 328, 153], "900 K": [801, 603, 406, 218]}, "c": {"300 K": [622, 427, 248, 123], "600 K": [778, 580, 385, 207], "900 K": [854, 656, 459, 268]}}, "conductivity_over_relaxation_time_1e18_per_ohm_m_s": {"300 K": [0.017, 0.17, 1.6, 10], "600 K": [0.0084, 0.083, 0.81, 6.5], "900 K": [0.0049, 0.049, 0.49, 4.4]}, "conductivity_over_relaxation_time_by_axis_1e18_per_ohm_m_s": {"a": {"300 K": [0.0085, 0.085, 0.86, 8.5], "600 K": [0.0064, 0.064, 0.63, 5.8], "900 K": [0.0045, 0.045, 0.45, 4.2]}, "b": {"300 K": [0.034, 0.34, 3.0, 16], "600 K": [0.014, 0.13, 1.3, 9.4], "900 K": [0.0069, 0.069, 0.68, 5.8]}, "c": {"300 K": [0.0088, 0.087, 0.82, 6.4], "600 K": [0.0052, 0.052, 0.51, 4.4], "900 K": [0.0034, 0.034, 0.34, 3.2]}}, "fermi_level_below_the_valence_band_top_eV": {"300 K": [-0.11, -0.05, 0.02, 0.11], "600 K": [-0.32, -0.2, -0.08, 0.05], "900 K": [-0.56, -0.38, -0.21, -0.02]}, "conductivity_mass_in_electron_masses": {"300 K": [1.6, 1.7, 1.8, 2.8], "600 K": [3.4, 3.4, 3.5, 4.3], "900 K": [5.7, 5.7, 5.8, 6.4]}, "seebeck_mass_in_electron_masses": {"300 K": [2.4, 2.4, 2.7, 3.6], "600 K": [3.7, 3.7, 3.8, 4.2], "900 K": [4.6, 4.6, 4.6, 4.8]}, "highest_power_factor_over_relaxation_time_1e10_W_per_m_K2_s": {"300 K": 11, "600 K": 22, "900 K": 27}, "doping_at_that_power_factor_per_cm3": {"300 K": 5e+20, "600 K": 1e+21, "900 K": 1e+21}, "seebeck_coefficient_at_that_power_factor_microvolt_per_K": {"300 K": 130, "600 K": 184, "900 K": 248}, "gap_of_these_bands_eV": 4.98}, "structure": {"cell": {"a": 5.734, "b": 7.969, "c": 5.555}, "sites": [["Ca", "4c", 0.0503, 0.25, 0.4869], ["Hf", "4a", 0, 0, 0], ["O", "4c", 0.4616, 0.25, 0.604], ["O", "8d", 0.2013, 0.555, 0.6987]], "relaxed_in": "r²SCAN", "starting_structure": "a calculated one from the Materials Project"}, "ground_state": {"method": "r²SCAN", "program": "dft", "energy_above_hull_meV_per_atom": 0, "magnetic_order": "none"}, "notes_on_the_results": {"notes": ["The bands have a gap of 4.98 eV, against a gap of 5.04 eV without spin–orbit coupling.", "Within 0.3 eV of their top, the valence bands have maxima at Γ (one valley), at Γ (one valley, 0.05 eV lower), at the zone-boundary point k = (0, 0.5, 0) (one valley, 0.14 eV lower), at the zone-boundary point k = (0.5, 0, 0.5) (one valley, 0.14 eV lower) and further off at other points. Here k is in the reciprocal axes of the conventional cell. Valleys with a barrier of under 15 meV between them count as one.", "The highest power factor is sought among the dopings of 10¹⁷ to 10²¹ per cm³ that give the coefficient the carriers' own sign, and leave the Fermi level within 0.5 eV of the gap. At 600 and 900 K it is still rising at one of those limits."], "on_the_method": {"known_error": "In our only tests with gaps over 1 eV in r²SCAN, on three oxides and TiCoSb, whose gaps reach 2.2 eV, it fell short of all 14 measured coefficients, typically by a third."}}, "run_times": {"this_property": ["r²SCAN+SOC single point with band energies, 3 runs (20 atoms, 36 k-points): from 20 s (bands at 14 k-points) to 60 s (bands at 80 k-points) on 16 vCPUs (AMD EPYC), summing to 1.8 min.", "BoltzTraP2, band interpolation and Boltzmann transport (20 atoms, 22 bands, 106 irreducible k-points): 7 s on 4 vCPUs (Intel Xeon).", "BoltzTraP2, band interpolation and search for valleys (20 atoms, 22 bands, 106 irreducible k-points): 2 s on 4 vCPUs (Intel Xeon).", "Together these used 29 vCPU-minutes."]}}